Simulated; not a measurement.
{"material": "amorphous Hf₇₉Y₂₁ oxynitride with 46% N", "family": "amorphous high-κ oxides", "design": {"base": "Hf", "second": "Y", "second_percent": 21, "third": null, "third_percent": 0, "fourth": null, "fourth_percent": 0, "nitrogen": 46}, "nominal_atomic_percent": {"Hf": 31.09, "N": 27.89, "O": 32.75, "Y": 8.27}, "method": "One cell of this glass, which learned potentials quenched from the melt and DFT then relaxed. One cell's values scatter about the glass's. Springs kept the hot anions from pairing. So fast a quench leaves more disorder than a real glass has, and the composition may really crystallise or unmix. VASP then calculated the cells in r²SCAN+rVV10 at one k-point, without spin. A cell counts as relaxed if no force is over 0.15 eV/Å. A learned potential proposes how the ions follow a strain or a field, and directions in which it slides are pinned. That can leave one cell's modulus a fifth too high. The moduli are Voigt's averages, an upper bound. Neighbours are counted within 1.32 times the cation's usual distance to its three nearest anions, and their means are over the cations. The mean bond length averages each kind of bond's median. The formation energy is from the elements' crystals and molecules, whose runs had their own cutoff and k-meshes, with no correction. The electrons' responses are plain r²SCAN's. The spectrum is of independent electrons on a finer mesh, with the empty bands raised by HSE06's shift. Tauc's line is fitted where α is 30,000 to 200,000 per cm, and no gap is given where it ends well below the cells' lowest transitions. The index is at 633 nm, from ε∞ in a finite field, with that spectrum's dispersion.", "check_against_measurements": {"summary": "Against measurements on dense films and bulk glasses of oxides and oxynitrides, this method's mean error, and its root-mean-square error in a change, were: density 1% low and 5% (45 cases); Young's modulus 18% low and 21% (29 cases); index 1% high and 3% (34 cases); dielectric constant κ 3% low and 37% (76 cases); Tauc gap 13% low and 23% (31 cases, and 1 with no value). Over amorphous materials of all sorts, they were 1% high and 2% for 50 bond lengths, and 1% high and 13% for 53 coordination numbers. No formation energy or thermal conductivity was compared.", "properties": {"density": {"bar": "met", "least_change_taken_as_resolved": "12%"}, "Young's modulus": {"bar": "missed, with an error in a change of 21% (23% among films), against a bar of 11% and 64% for predicting no change", "least_change_taken_as_resolved": "26%"}, "refractive index": {"bar": "missed, with an error in a change of 4.1% among films, against a bar of 3.5% and 19% for predicting no change", "least_change_taken_as_resolved": "7%"}, "dielectric constant κ": {"bar": "missed, with an error in a change of 37% (45% among films), against a bar of 15% and 90% for predicting no change", "least_change_taken_as_resolved": "57%"}, "Tauc gap": {"bar": "missed, with an error in a change of 23%, against a bar of 9% and 39% for predicting no change", "least_change_taken_as_resolved": "26%"}, "mean bond length": {"bar": "missed, with an error in a change of 2.7% among films, against a bar of 2% and 22% for predicting no change", "least_change_taken_as_resolved": "4%"}, "mean coordination number": {"bar": "missed, with an error in a change of 13% (15% among films), against a bar of 10% and 69% for predicting no change", "least_change_taken_as_resolved": "17%"}}}, "atoms_in_the_cell": {"Hf": 32, "N": 28, "O": 34, "Y": 8}, "density_g_per_cm3": 9.003, "youngs_modulus_gpa": 160.089, "mean_coordination": 5.9, "mean_bond_length_angstrom": 2.17, "formation_energy_ev_per_atom": -2.841, "bulk_modulus_gpa": 149.948, "shear_modulus_gpa": 60.545, "failures": [], "structure_from_the_learned_potential": {"cubic_cell_side_angstrom": 11.071, "positions_angstrom": {"Hf": [[8.959, 4.155, 4.106], [1.577, 9.162, 4.508], [3.169, 9.92, 10.972], [6.498, 1.373, 3.625], [3.495, 4.293, 10.113], [6.04, 4.532, 3.069], [5.732, 10.507, 9.163], [3.218, 3.564, 2.216], [7.969, 10.161, 0.526], [8.836, 9.822, 8.333], [9.036, 4.431, 7.535], [4.862, 1.504, 0.458], [8.659, 7.337, 10.234], [0.898, 3.607, 4.423], [3.781, 3.369, 6.42], [6.093, 5.685, 8.122], [0.732, 8.956, 7.762], [0.91, 6.002, 6.415], [8.994, 1.931, 1.839], [7.173, 4.43, 10.853], [6.785, 2.587, 6.849], [7.479, 7.339, 2.431], [6.351, 10.616, 6.068], [8.318, 1.827, 9.518], [4.761, 9.149, 2.919], [0.294, 0.681, 10.419], [10.334, 6.995, 3.89], [2.942, 0.138, 7.969], [9.095, 10.178, 3.7], [3.657, 1.029, 4.375], [0.528, 6.27, 9.497], [7.104, 7.354, 5.519]], "N": [[10.111, 8.203, 8.995], [1.684, 7.115, 8.004], [6.995, 6.282, 9.886], [8.868, 8.307, 0.957], [9.38, 0.006, 10.113], [4.779, 10.234, 7.38], [4.321, 5.936, 9.187], [2.083, 9.648, 9.098], [2.259, 2.318, 3.53], [7.408, 3.684, 8.689], [6.017, 7.834, 3.861], [8.698, 8.175, 4.111], [6.58, 5.649, 1.487], [5.276, 10.712, 4.185], [10.312, 2.784, 3.221], [8.485, 3.22, 5.964], [10.605, 5.229, 4.973], [4.077, 0.455, 9.802], [1.328, 10.591, 0.63], [2.213, 4.533, 5.91], [4.925, 2.33, 2.545], [8.016, 0.353, 4.862], [8.624, 3.016, 0.177], [7.327, 0.669, 7.806], [0.634, 8.097, 2.924], [5.425, 2.013, 5.425], [10.903, 5.116, 7.874], [7.581, 3.054, 2.957]], "O": [[7.491, 0.35, 2.108], [5.528, 4.249, 6.789], [1.005, 6.876, 0.336], [10.38, 10.462, 7.292], [7.416, 9.221, 9.763], [1.404, 4.471, 10.046], [9.451, 5.716, 2.533], [10.88, 10.706, 4.4], [4.397, 10.817, 1.349], [9.81, 10.893, 1.868], [4.727, 8.826, 9.863], [0.027, 2.091, 0.738], [0.389, 2.446, 5.969], [7.321, 5.533, 4.311], [1.382, 4.712, 2.523], [5.531, 7.17, 6.857], [0.323, 7.876, 5.677], [4.124, 4.956, 3.399], [2.087, 9.805, 6.432], [7.947, 6.044, 7.014], [7.577, 9.084, 6.705], [3.106, 2.607, 0.414], [3.571, 5.324, 0.817], [3.312, 3.203, 8.319], [9.888, 2.426, 8.37], [9.749, 5.662, 10.479], [5.448, 3.43, 10.75], [6.353, 8.792, 1.408], [2.981, 1.436, 6.267], [2.478, 10.68, 3.545], [3.578, 8.292, 1.219], [6.698, 0.696, 10.645], [3.196, 8.132, 3.955], [1.357, 1.221, 8.837]], "Y": [[3.799, 7.985, 8.011], [0.047, 8.737, 0.896], [0.84, 0.791, 2.562], [10.81, 4.455, 1.012], [2.459, 6.705, 2.3], [1.01, 3.164, 7.99], [9.802, 1.188, 6.126], [5.093, 6.987, 0.06]]}}, "structure_relaxed_by_dft": {"cubic_cell_side_angstrom": 11.072, "positions_angstrom": {"Hf": [[8.942, 4.154, 4.109], [1.572, 9.188, 4.516], [3.19, 9.923, 10.978], [6.515, 1.376, 3.62], [3.5, 4.273, 10.109], [6.022, 4.522, 3.054], [5.754, 10.5, 9.156], [3.211, 3.577, 2.202], [7.977, 10.175, 0.529], [8.82, 9.799, 8.306], [9.061, 4.417, 7.498], [4.874, 1.503, 0.436], [8.653, 7.349, 10.239], [0.902, 3.609, 4.429], [3.777, 3.369, 6.402], [6.102, 5.67, 8.121], [0.729, 8.961, 7.756], [0.894, 6.004, 6.432], [9.013, 1.936, 1.825], [7.209, 4.439, 10.871], [6.775, 2.56, 6.864], [7.471, 7.337, 2.441], [6.319, 10.596, 6.035], [8.334, 1.82, 9.504], [4.762, 9.155, 2.918], [0.299, 0.696, 10.426], [10.324, 7.006, 3.917], [2.946, 0.143, 7.964], [9.078, 10.181, 3.676], [3.655, 1.043, 4.355], [0.532, 6.258, 9.511], [7.11, 7.348, 5.542]], "N": [[10.101, 8.201, 8.98], [1.671, 7.117, 8.021], [6.997, 6.286, 9.882], [8.869, 8.326, 0.977], [9.383, 0.013, 10.131], [4.781, 10.231, 7.385], [4.325, 5.937, 9.183], [2.11, 9.647, 9.088], [2.25, 2.327, 3.528], [7.424, 3.687, 8.678], [6.022, 7.863, 3.885], [8.692, 8.181, 4.13], [6.569, 5.653, 1.481], [5.266, 10.724, 4.16], [10.313, 2.802, 3.21], [8.457, 3.186, 5.941], [10.557, 5.216, 5.025], [4.102, 0.457, 9.802], [1.331, 10.594, 0.625], [2.193, 4.535, 5.91], [4.914, 2.357, 2.569], [8.01, 0.326, 4.863], [8.664, 3.017, 0.152], [7.334, 0.645, 7.823], [0.622, 8.111, 2.943], [5.424, 1.959, 5.445], [10.919, 5.105, 7.902], [7.579, 3.053, 2.913]], "O": [[7.519, 0.308, 2.155], [5.523, 4.228, 6.794], [0.987, 6.851, 0.372], [10.38, 10.47, 7.313], [7.435, 9.215, 9.772], [1.42, 4.466, 10.054], [9.441, 5.746, 2.551], [10.866, 10.706, 4.387], [4.396, 10.832, 1.353], [9.834, 10.919, 1.853], [4.738, 8.832, 9.875], [0.055, 2.106, 0.735], [0.372, 2.442, 5.963], [7.291, 5.546, 4.279], [1.373, 4.726, 2.548], [5.546, 7.179, 6.875], [0.322, 7.881, 5.68], [4.107, 4.977, 3.392], [2.073, 9.844, 6.428], [7.954, 6.031, 6.993], [7.579, 9.086, 6.717], [3.131, 2.613, 0.403], [3.563, 5.322, 0.809], [3.319, 3.203, 8.307], [9.898, 2.422, 8.344], [9.744, 5.679, 10.501], [5.478, 3.437, 10.739], [6.345, 8.782, 1.423], [2.968, 1.454, 6.265], [2.471, 10.695, 3.541], [3.57, 8.292, 1.214], [6.713, 0.697, 10.663], [3.188, 8.146, 3.959], [1.39, 1.232, 8.873]], "Y": [[3.797, 7.972, 8.018], [0.051, 8.742, 0.915], [0.839, 0.795, 2.556], [10.831, 4.463, 1.008], [2.459, 6.708, 2.309], [1.013, 3.145, 7.98], [9.799, 1.168, 6.124], [5.084, 6.98, 0.05]]}}, "run_times": ["melt and quench on the learned potential PET-MAD-S 1.6 (with VASP's single points, to correct its pressure), 6 runs (99 to 104 atoms): 7,250 to 8,105 s each on 4 vCPUs (AMD EPYC).", "r²SCAN+rVV10 relaxation in VASP, 6 runs (99 to 104 atoms): 667 to 1,182 s each on 16 vCPUs (AMD EPYC, Intel Xeon).", "r²SCAN response to a field in VASP, 4 runs (99 to 104 atoms): 2,129 to 3,837 s each on 16 vCPUs (AMD EPYC).", "r²SCAN+rVV10 force constants in VASP, 4 runs (99 to 104 atoms): 770 to 1,781 s each on 16 vCPUs (AMD EPYC).", "r²SCAN+rVV10 elastic constants in VASP, 6 runs (99 to 104 atoms): 1,049 to 2,178 s each on 16 vCPUs (AMD EPYC, Intel Xeon).", "HSE06 levels in VASP, 4 runs (99 to 104 atoms): 260 to 481 s each on 16 vCPUs (AMD EPYC, Intel Xeon).", "r²SCAN optical spectrum in VASP, 4 runs (99 to 104 atoms): 528 to 1,149 s each on 16 vCPUs (AMD EPYC, Intel Xeon)."]}